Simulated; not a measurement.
{"formula": "Na4ZnFeO6", "space_group": "C2", "property": "Bader charges", "method": {"name": "r²SCAN+U (U = 2.5 eV on Fe), with Bader's analysis of the density", "program": "our DFT code", "known_error": "In our tests on over 100 crystals, our DFT code's and VASP's mean charges of an element differed by 0.01 e in the median, and by about 0.3 e at most, in perchlorates, where our DFT code's match a calculation with all the electrons."}, "notes": ["A Bader charge is not an oxidation state: in a salt it's usually smaller, and in an alloy it also counts how the atoms share the space.", "Our own script averages the atoms' charges, and gives any maximum of the density on a bond between two like atoms of a non-metal or metalloid to those atoms.", "The remaining notes are on the crystal's structure and ground state.", "In our tests on oxides, the gap in r²SCAN with a U missed measured ones by 0.5 eV on average, and was about as often too wide as too narrow.", "r²SCAN+U can choose the wrong magnetic order, or give one to a crystal that really has none."], "caution": "The crystal's structure or ground state is in some doubt; see the notes after the results.", "values": {"mean_charges_e": {"Na": 0.86, "Zn": 1.41, "Fe": 1.98, "O": -1.14}, "mean_basin_volumes_Å3": {"Na": 7.6, "Zn": 8.8, "Fe": 6.5, "O": 13.9}}, "structure": {"cell": {"a": 5.383, "b": 9.113, "c": 5.616, "beta": 110.14}, "sites": [["Na", "2a", 0, 0, 0], ["Na", "2a", 0, 0.318, 0], ["Na", "2a", 0, 0.659, 0], ["Na", "2b", 0, 0.1576, 0.5], ["Zn", "2b", 0, 0.8231, 0.5], ["Fe", "2b", 0, 0.4856, 0.5], ["O", "4c", 0.1909, 0.647, 0.7032], ["O", "4c", 0.229, 0.4746, 0.3057], ["O", "4c", 0.2278, 0.3528, 0.7118]], "relaxed_in": "r²SCAN+U (U = 2.5 eV on Fe)", "starting_structure": "a calculated one from the Open Quantum Materials Database"}, "ground_state": {"method": "r²SCAN+U", "program": "our DFT code", "energy_above_hull_meV_per_atom": 52, "magnetic_order": "antiferromagnetic"}, "notes_on_the_results": {"notes": ["The remaining notes are on the crystal's structure and ground state.", "In its magnetic order, a distortion strains the crystal by up to 0.4% and shifts atoms by up to 0.02 Å, which is averaged out in the structure that is given."]}, "run_times": {"this_property": ["Our DFT code, r²SCAN+U single point with Bader charges (24 atoms, 144 k-points, spin-polarised): 2.5 min on 16 vCPUs (Intel Xeon)."]}}